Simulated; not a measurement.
{"formula": "Mg2TiO4", "space_group": "P4_122", "property": "core-level shift in X-ray photoemission", "of": {"line": "Ti 2p", "reference": "titanium, in space group 194"}, "method": {"name": "r²SCAN without spin–orbit coupling, with a core electron taken out of one atom in a supercell of 56 atoms, and the valence electrons relaxed (ΔSCF). Our own script subtracts the reference crystal's result", "program": "VASP 6.6.1, with our DFT code and pydefect 0.10.1 for a charged supercell's images", "known_error": "In our tests on 16 lines of oxides with a gap, 11 shifts were 0.4 to 1.5 eV above the measured ones, by 1.1 on average, and the others, which were Ti's and those of the narrow-gap Bi₂O₂Se, were up to 0.8 below them."}, "notes": ["The hole leaves the supercell charged. The screening part includes a correction of +0.65 eV for its periodic images, with the electrons' permittivity of 3.8 to 3.9 that our DFT code gives in r²SCAN.", "Counted from the valence band's top, as the known error's measurements of such crystals are too, a shift tells as much of that top as of the atom's charge. Counted from the Fermi level, as most spectra are, the line would lie higher by up to that top's real distance from the conduction band. The top is r²SCAN's, whose error differs between kinds of state, so a small shift between two crystals with unlike tops may be the functional's.", "A positive shift is a higher binding energy than the reference's. The initial-state part is from the level's depth in the ground state, and the screening part is positive where the hole is screened less well than in the reference. Satellites, vibrations and surfaces are left out.", "The level's depth is from the crystal's own cell, and the screening part from two runs of the supercell with the same settings, with the hole and without. There the hole's atom is a species of its own, and the others may have softer PAW files.", "The reference was calculated at its measured structure.", "The remaining notes are on the crystal's structure and ground state.", "In a wide-gap oxide of Ti, V, Nb, Ta, Mo or W, the gap in r²SCAN is typically 0 to 15% below the measured edge of absorption, by our tests."], "structure": {"cell": {"a": 5.978, "c": 8.395}, "sites": [["Mg", "4a", 0, 0.2484, 0], ["Mg", "4c", 0.2521, 0.2521, 0.375], ["Ti", "4b", 0.5, 0.2365, 0], ["O", "8d", 0.0265, 0.2627, 0.7523], ["O", "8d", 0.2607, 0.4831, 0.9834]], "relaxed_in": "r²SCAN", "starting_structure": "a calculated one from the Materials Cloud three-dimensional crystals database, as copied in the data set Massive Atomic Diversity"}, "values": {"binding_energy_from_the_valence_band_top_eV": 455.24, "binding_energy_shift_eV": 1.44, "initial_state_part_eV": -0.77, "screening_part_eV": 2.21, "counted_from": "the valence band's top", "reference_counted_from": "the Fermi level"}, "ground_state": {"method": "r²SCAN", "program": "our DFT code", "energy_above_hull_meV_per_atom": 5, "magnetic_order": "none"}, "run_times": {"this_property": ["Our DFT code, r²SCAN DFPT permittivity and Born charges with their ground state (28 atoms, 36 k-points): 3.6 min on 16 vCPUs (Intel Xeon).", "pydefect, image-charge correction: 1 s on 4 vCPUs (AMD EPYC).", "Its runs, timed or not, include those on its reference."]}}